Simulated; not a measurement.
{"film": "amorphous In–Ga–Zn oxide (In:Ga:Zn = 1:1:4)", "defect": "an oxygen vacancy", "series": "Oxygen vacancies in amorphous In–Ga–Zn oxide (In:Ga:Zn = 1:1:4), from site to site", "method": "Plane-wave PAW DFT in our DFT code, at the one k-point (¼, ¼, ¼) and at the film's own fixed lattice. r²SCAN found the structures, with the middle of a smooth cutoff at 330 eV in the searches and then at 540 eV. HSE06, DD-PBE0 and HISS are single points at those structures, at 510 eV. DD-PBE0 has 1/ε∞ = 0.272 of exact exchange, by the film's calculated ε∞, and HISS is a double range-separated hybrid. An even number of electrons was relaxed without spin, and then tested for a lower magnetic state in r²SCAN, but in the hybrids only at saddles with a narrow gap. \"HSE06, relaxed\" is no single point, but has each structure converged again in HSE06. At each charge DFT relaxed starting structures about the site, and for a full shell that stayed there a learned potential proposed more. The lowest form at the site was taken, which needn't be the lowest in the cell. Where hops were searched, it then settled, step by step, into any lower minimum that it reaches with its electrons kept, either over less than 0.2 eV or, if that minimum is no hop away, by a way no higher than its lowest hop. Values are for the settled form unless they say otherwise. A vacancy lies at that O site of the perfect film which is left over when all O are matched to those by the least movement, so it can move while trapped electrons stay on some of the same metals. An ionised one often settles at another site, and its main level then includes that move. Annealing, which wasn't done, would let an ionised one find lower sites and the glass close up further about it, and so raise its levels. A formation energy has the Fermi level at the conduction edge, counts O from ½O₂ and H from ½H₂ at rest, and has Kumagai and Oba's correction for a charge's images. A level (q/q′) is the Fermi level at which those charges tie. Levels are counted from the same method's conduction edge in the perfect cell, with its atoms at rest, so a negative one is in the gap and a positive one in the band. That edge is at Γ, from a 2×2×2 mesh. Electrons that spread over more than a quarter of the atoms are the band's, and give no value. Atoms' shares and charges, lengths and harmonic wavenumbers are r²SCAN's. A free energy adds the ideal gas and three modes for each atom that comes or goes, and no other change in the film's vibrations or edges. To see whether the glass itself had relaxed, each full shell's form was undone, with any missing O put back in the best of up to 25 holes. A form one hop away wasn't, and may include such a gain. It's the end of one of the lowest few hops, and others may end lower. In, Ga and Zn count as bonded to O within 2.65, 2.35 and 2.5 Å, and to H within 2.45, 2.2 and 2.25. A bond to O is broken or made if it passes that by 0.15 Å on both sides. Coordinates are in Å from the O, the vacant site, the H or the middle of two H.", "film's_making": "The film is modelled by 6 cubic, periodic and stoichiometric cells of 156 atoms, with no surface and no hydrogen of their own. A learned potential cooled each from a melt, at 10 K/ps from 1,900 to 700 K, at no pressure. 2 more of this film's cells were dropped for beginning to crystallise. r²SCAN relaxed the cells to zero pressure, though a cube keeps a shear stress of about 1 GPa, and aged them: it put a vacancy (neutral, and +2) or a proton at each O, or a hydride beside each metal atom, relaxed, undid that and relaxed again, and kept any form that was over 0.04 eV lower with no O–O or metal–metal bond. A wider search can still find lower ones. A sputtered or ALD film isn't made so, and its structure may differ.", "known_errors": "At 34 sites r²SCAN's search was repeated with twice the effort and another seed. Of their 60 forms, 49 kept their energy within 0.05 eV. Seven came out lower, by up to 0.4 eV (about 30% of r²SCAN's gap), and four higher, by up to 0.75. Forms in five compositions were relaxed again in cells eight times as large, in r²SCAN at the lower cutoff and with no new search. Some bare vacancies then gave their electrons to the band, and fell by 0.4 to 1.5 eV (30% of r²SCAN's gap or more), so the small cell can hold forms that a film wouldn't. They were all three neutral ones whose filled level lay within 0.3 eV of the conduction edge, three of 13 from there to 0.7, and seven of nine at +1 within 0.6, but none of 13 deeper forms. With electrons kept at the defect, 39 levels moved by 0.05 eV (root mean square; 4% of that gap), and 81 formation energies by 0.06, but 20 others, in which more than five atoms move over 0.5 Å, by 0.18 (15%). At the same structures, 16 r²SCAN levels differed in VASP by 0.04 eV, and 40 formation energies by 0.07 (root mean squares; 3 and 5% of the gap). From each method's conduction edge, 29 levels lay on average 0.57 eV higher in r²SCAN than in the RPA with G₀W₀'s edge, and 0.40 higher in HSE06 (19 and 14% of G₀W₀'s gap). DD-PBE0's and HISS's differed from the RPA's by 2 and 5% of it (root mean squares), though their gaps are 17% wider. Where the ionised vacancy barely stays at its site, how far it settles depends on the search. ", "lab_check": "We found no measured thermodynamic level or formation energy of this defect in an amorphous film, so those and their trends with composition are unchecked. In crystalline ZnO, each method makes the vacancy deep, with no stable +1 charge, as is observed. Its filled level's depth there was 32% (1.0 eV) less than its absorption peak's energy in HSE06, which misses our bar of 0.8 eV, and 9 to 11% less in DD-PBE0 and HISS. With no bar set, 53 neutral vacancies' filled levels in amorphous InGaZnO₄ were compared with the mean optical depths of states in two sorts of transistor, which were put down to vacancies only by comparison with DFT. On average HSE06's were 17 and 31% too shallow, DD-PBE0's 36 and 13% too deep, and HISS's within 15%. HSE06's gap of amorphous InGaZnO₄ is 21% under measured ones, and DD-PBE0's and HISS's are 8 to 9% over.", "cell": {"atoms": "In12 Ga12 Zn48 O84", "side_Å": 12.46, "film's_density_g/cm³": 5.7}, "site": "cell 3, site 128 (InZn3), an O that was chosen at random, apart from its cell's others", "that_O_in_the_perfect_film": {"its_metals_(and_how_many_O_each_has)": "Zn at 1.91 Å (5 O), Zn at 1.95 Å (4 O), Zn at 1.96 Å (4 O), In at 2.18 Å (6 O)", "Bader_charge_e": -1.29, "electron's_potential_energy_over_the_mean_at_O_eV": 0.32, "atoms_within_3.5_Å_xyz": "O 0.00 0.00 0.00; Zn 1.02 1.35 0.90; Zn 0.90 -1.27 -1.17; Zn -1.37 1.03 -0.96; In -0.05 -1.26 1.78; O 1.79 -1.94 0.53; O -1.94 2.15 0.53; O 0.78 0.36 2.84; O -2.58 -0.39 -1.47; O -2.10 -0.33 2.13; O 1.77 2.46 -0.71; O -0.38 -2.56 -1.88; O -1.18 -2.81 1.11; O 3.00 0.63 1.21; Zn -3.01 -1.36 0.42; O -0.77 1.99 -2.61; O 1.62 -0.79 -2.93; Ga -2.12 1.56 2.26"}, "cell's_gap_eV": {"r²SCAN": 1.22, "HSE06": 2.38, "DD-PBE0": 3.29, "HISS": 3.27, "HSE06, relaxed": 2.44}, "calculated_static_permittivity_in_the_correction": 12.2, "charges": [{"charge": "+2", "starting_structures": "30, of which 2 went to another place or bonding", "film's_change": {"furthest_move": "Zn by 0.62 Å", "move_over_0.5_Å": "2 Zn and 2 O", "bonds_broken": "2 Zn–O", "bonds_made": "2 Zn–O"}, "atoms_within_3.5_Å_xyz": "Zn 0.59 1.62 0.99; Zn 1.08 -1.58 -1.28; In 0.04 -1.40 1.99; O -1.39 1.93 0.62; O 1.69 -1.83 0.51; Zn -1.90 1.28 -1.15; O 0.72 0.45 2.61; O -2.50 -0.53 -1.27; O 1.64 2.39 -0.57; O -2.00 -0.40 2.15; O -1.13 -2.78 1.10; O -0.36 -2.65 -1.89; Zn -2.84 -1.60 0.48; O 3.10 0.63 1.17; O -0.81 2.03 -2.62; Ga -2.07 1.46 2.32; O 1.64 -0.83 -2.92", "formation_energy_eV": {"r²SCAN": 3.47, "HSE06": 3.81, "DD-PBE0": 4.63, "HISS": 4.9, "HSE06, relaxed": 3.86}, "of_which_the_images'_correction_in_r²SCAN_eV": 0.48}, {"charge": "+1", "starting_structures": "4, of which 4 gave electrons to the conduction band", "no_form": "r²SCAN found none here, and the hybrids weren't tried."}, {"charge": "0", "starting_structures": "30, of which 4 gave electrons to the conduction band", "trapped_electrons": {"of_the_highest_filled_level": "Zn with 2 O has 17% (and gains 0.63 e), Zn with 3 O has 12% (and gains 0.34 e), Zn with 3 O has 10% (and gains 0.24 e)", "closest_of_those_metals": "Zn–Zn at 2.42 Å, against 3.34 in the perfect film"}, "film's_change": {"furthest_move": "Zn by 1.00 Å", "move_over_0.5_Å": "1 Zn and 1 O", "bonds_broken": "2 Zn–O"}, "atoms_within_3.5_Å_xyz": "Zn 1.29 0.81 0.10; Zn -1.06 0.92 -0.93; Zn 0.77 -1.19 -1.16; In 0.01 -1.28 1.90; O 1.76 -1.92 0.54; O -1.63 2.08 0.54; O -2.46 -0.36 -1.39; O -2.03 -0.33 2.12; O 0.78 0.40 2.85; O 1.76 2.49 -0.74; O -0.37 -2.55 -1.86; O -1.10 -2.78 1.10; O 3.03 0.58 1.12; Zn -2.97 -1.36 0.45; O -0.73 1.99 -2.61; Ga -2.03 1.56 2.25; O 1.64 -0.83 -2.91", "trapped_electrons'_Kohn–Sham_level_eV": {"r²SCAN": -0.79, "HSE06": -1.5, "DD-PBE0": -2.33, "HISS": -2.07, "HSE06, relaxed": -1.5}, "formation_energy_eV": {"r²SCAN": 3.63, "HSE06": 3.52, "DD-PBE0": 3.58, "HISS": 4.0, "HSE06, relaxed": 3.51}, "a_lower_form_one_hop_away": {"hop": "the vacancy moves", "barrier_in_r²SCAN_eV": 1.74, "formation_energy_eV": {"r²SCAN": 3.53, "HSE06": 3.36, "DD-PBE0": 3.43, "HISS": 3.81, "HSE06, relaxed": 3.36}}}], "level_(+2/0)_from_the_conduction_edge_eV": {"r²SCAN": 0.08, "HSE06": -0.15, "DD-PBE0": -0.52, "HISS": -0.45, "HSE06, relaxed": -0.18}, "that_level_with_the_lower_forms_one_hop_away_eV": {"r²SCAN": 0.03, "HSE06": -0.23, "DD-PBE0": -0.6, "HISS": -0.54, "HSE06, relaxed": -0.25}, "stable_charge_at_the_conduction_edge,_before_any_hop": {"r²SCAN": "+2", "HSE06": "0", "DD-PBE0": "0", "HISS": "0", "HSE06, relaxed": "0"}, "those_methods_agree_on_it": false, "note_on_the_runs": "A run of rough relaxations has up to four, with the time of all and the steps of the longest.", "run_times": ["rough r²SCAN relaxations of a search, in our DFT code, 28 runs (155 to 156 atoms): 44 to 593 s each on 8 vCPUs (AMD EPYC, Intel Xeon).", "relaxations with a learned potential, and not DFT, 2 runs (155 atoms): 5 s each on one shared H100.", "r²SCAN relaxation and single point, in our DFT code, 2 runs (155 atoms): 204 to 305 s each on 8 vCPUs (AMD EPYC).", "single points in HSE06, DD-PBE0, HISS, with the search for lower states, in our DFT code, 3 runs (155 to 156 atoms): 36 to 45 s each on one H200.", "HSE06 relaxation and single point, in our DFT code, 3 runs (155 to 156 atoms): 19 to 22 s each on one H200.", "rough r²SCAN relaxations of a search, in our DFT code (155 atoms): 221 s on 4 vCPUs (AMD EPYC).", "the molecule O₂ in each method, in our DFT code (2 atoms): 50 s on one H200.", "r²SCAN force constants by finite differences, in our DFT code (156 atoms): 256 s on 8 vCPUs (AMD EPYC).", "r²SCAN relaxation and single point, in our DFT code (156 atoms): 13 s on one H200.", "single points in r²SCAN, HSE06, DD-PBE0, HISS, with the search for lower states, in our DFT code (156 atoms): 111 s on one H200.", "single points in HSE06, with the search for lower states, in our DFT code (156 atoms): 31 s on one H200."]}